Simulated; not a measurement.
{"property": "core-level binding energies and their shifts (XPS)", "surface": "bare amorphous InGaZnO₄", "species": "HCOOH (formic acid), after a reaction on the surface. It is split into CHO2 (bonded to the surface's In and Zn) and H (bonded to the surface's O). Within the adsorbate 1 O–H bond opened.", "structure_from": "r²SCAN+rVV10 in our DFT code relaxed it, after a search with a learned potential. That search was for the whole adsorbate and met this product on the way, so other products may lie lower, and the barrier to it wasn't calculated. In that functional it lies at -2.38 eV from the clean slab and the free adsorbate.", "slab": "The slab was cut from a glass that the learned potential PET-MAD-S 1.6 quenched from the melt, and that r²SCAN+rVV10 relaxed to zero stress. Its lower part is held, and carries three split water molecules. That potential placed the water, and annealed the slab, and r²SCAN+rVV10 then chose among several forms. Here its cell has 53 O, 12 Zn, 12 In, 12 Ga, 8 H and C in all, on 1.16 nm², which makes 0.86 of the added species per nm². This is one patch of 1.2 nm² of one glass, whose sites differ from each other and from other patches'.", "definition": "A binding energy is the energy that takes one electron out of that atom's core shell, with the other electrons relaxed and the nuclei held, as in the main line of an X-ray photoelectron spectrum (XPS). It counts from the clean face's vacuum level, with the substrate's own lines held where they are on the clean face, as spectra are aligned in practice. A measured spectrum counts from the sample's Fermi level, and so lies several eV lower, so it's the distances between the lines here, the substrate's included, that compare with one. A shift is this line less the other, so that a positive one is a higher binding energy. Its initial-state part is the change in the depth of the shell's Kohn–Sham level without a hole, and its final-state part is the rest, which is negative where the hole is better screened. Satellites, multiplets and vibrations are left out.", "method": "Plane-wave PAW DFT in VASP 6.6.1, in r²SCAN, HSE06 and PBEsol, all on that one structure, with a cutoff of 450 eV, real-space projectors, Gaussian smearing of 0.05 eV, the Γ point, and the Coulomb kernel cut off across the vacuum. The PAW files are O, Zn, In_d, Ga_d, H and C. Each energy is the difference of two self-consistent total energies, with and without the hole (ΔSCF). The hole is spherical and has no spin, and the rest of the core is frozen. The runs have no spin. The electron leaves the slab. Our own classical correction turns the thin slab, with a hole in every cell, into a thick solid with one hole. It treats the hole as a charge in a layered dielectric (after Komsa and Pasquarello, Phys. Rev. Lett. 110, 095505, 2013), whose permittivity is the slab's own answer to a field in r²SCAN. With a hole the bands' fillings are held, with few or no empty bands, so VASP's warnings of too few bands and of their order are expected. The energy is minimised until a step gains under 3 meV, or for at most 16 steps (twice, if those still gain over 30), in PBEsol from the ground state's orbitals, and then in each other functional from the last one's. That aims at the state which grows out of the ground state, though where the hole pulls an empty level down, electrons can drift into it. Charges are Bader's, from critic2, and count the hole's own. They're only a rough guide to a shift, since a hole makes its atom's basin swell, and the border between two atoms of one element moves easily. So a species' gain of Bader electrons overstates what the hole draws from the slab, most of all where its atom is bonded to the surface. A bond here is a distance within about 0.4 Å of the sum of two covalent radii.", "scale": "The calculation gives only differences, so each functional is made to match one measured line of each element, which no shift depends on: O 1s at 539.9 eV in H2O gas (as given by Ozaki et al., 2016); C 1s at 290.84 eV in CH4 gas (as given by Wang and Chong, 2025); Zn 2p3/2 at 1021.8 eV from the Fermi level in zinc (as given by the X-Ray Data Booklet), with HSE06 made to match r²SCAN on ZnMe2 gas instead; In 3d5/2 at 443.9 eV from the Fermi level in indium (as given by the X-Ray Data Booklet), with HSE06 made to match r²SCAN on InMe3 gas instead; Ga 2p3/2 at 1116.4 eV from the Fermi level in gallium (as given by the X-Ray Data Booklet), with HSE06 made to match r²SCAN on GaMe3 gas instead. ", "known_errors": "Our lab check was on OH, water and small molecules on oxides, half of them on TiO₂. r²SCAN missed 14 measured shifts between two lines of one element in one sample by 0.30 eV on average, or 11% of their mean size (HSE06 by 0.31 eV and PBEsol by 0.29 eV), and by 1.1 at most, and had the right sign in 14 of the 14 of 0.2 eV or more. It missed 4 distances between lines of unlike elements by 0.34 eV on average, or 0.16% (HSE06 by 0.26 eV and PBEsol by 0.53 eV), and by 0.5 at most. That met our own marks. It had no case like this one, with such a species on this sort of substrate, so these values' errors may be larger. The scale of Zn, In and Ga is set in a metallic crystal, and carries over to other materials less well. On such scales r²SCAN's binding energies of gases were off from measurements by -0.1 to +0.1 eV for Sn, -1.2 to -0.3 eV for Ti, -1.1 to -0.3 eV for Cr, +0.3 to +0.4 eV for Fe and +0.2 to +0.9 eV for Co (at most 0.3%), and no other element was tested. A distance between such a line and another element's has that error too, and shifts between like compounds should be surer. On the molecules by which we chose the PAW files, r²SCAN's shifts differed on average from those of all-electron PySCF, whose whole core relaxes, by 0.03 eV for O (2%; 8 molecules; 0.05 eV in the final-state part alone), 0.05 eV for C (1%; 10 molecules; 0.03 eV in the final-state part alone), 0.14 eV for Zn (6%; 3 molecules; 0.29 eV in the final-state part alone), 0.04 eV for In (2%; 3 molecules; 0.08 eV in the final-state part alone) and 0.04 eV for Ga (2%; 4 molecules; 0.29 eV in the final-state part alone). In tests on a few insulators and semiconductors, a line moved by 0.03 eV on average and 0.16 at most with the holes twice as far apart, at the same coverage (21 holes, in PBEsol); by 0.03 eV on average and 0.10 at most with a thicker slab (9 holes, in PBEsol); by 0.01 eV on average and 0.08 at most with a finer k-mesh (15 holes, in PBEsol); by 0.03 eV on average and 0.13 at most with a cutoff of 600 eV and exact projectors (9 holes, in r²SCAN). Between our thin slabs of one compound, the distance of the substrate's own lines from each other varies by up to about 0.4 eV (0.7 in SrTiO₃). No shift of a surface species from a free molecule was checked against measurements, and such a one also has the error of the face's vacuum level. The lines are for this coverage, and include the field of the species in the other cells. In three PBEsol tests outside metals, a quarter of the coverage moved a line by 0.14 to 0.37 eV, or 14 to 27% of the species' change to the vacuum level. A line also depends on its structure: bonds 0.02 Å shorter moved one molecule's Hf 4f by 0.22 eV.", "substrate": {"about": "Its own lines are of a hole on one atom near the clean slab's middle, which is only 5 Å under its outermost atoms, moved by their initial-state shifts to the mean of that element's atoms there.", "binding_energy_eV": {"In 3d5/2": {"r²SCAN": 450.38, "HSE06": 450.5, "PBEsol": 450.19}, "Ga 2p3/2": {"r²SCAN": 1123.01, "HSE06": 1123.15, "PBEsol": 1122.76}, "Zn 2p3/2": {"r²SCAN": 1027.16, "HSE06": 1027.3, "PBEsol": 1027.0}, "O 1s": {"r²SCAN": 536.04, "HSE06": 536.05, "PBEsol": 536.09}}, "standard_deviation_of_those_atoms'_levels_in_r²SCAN_eV": {"In": 0.25, "Ga": 0.2, "Zn": 0.23, "O": 0.27}, "electronic_permittivity_in_the_slab's_middle_in_r²SCAN": 4.2, "change_of_the_vacuum_level_from_the_clean_face's_in_r²SCAN_eV": -0.67}, "lines": [{"line": "O 1s", "atom": "O1", "which_is": "O in CHO2, bonded to C, and to Zn of the surface", "atoms_like_it_with_itself": 1, "bond_lengths_ang": {"C": [1.26], "surface Zn": [2.01]}, "height_over_the_clean_face's_outermost_heavy_atom_ang": 0.0, "binding_energy_eV": {"r²SCAN": 538.27, "HSE06": 538.28, "PBEsol": 538.22}, "shifts": [{"from": "the substrate's own line", "eV": {"r²SCAN": 2.23, "HSE06": 2.24, "PBEsol": 2.13}, "initial-state_part_in_r²SCAN_eV": 1.03, "final-state_part_in_r²SCAN_eV": 1.2}, {"from": "free HCOOH's O bonded to C", "eV": {"r²SCAN": -0.61, "HSE06": -0.59, "PBEsol": -0.75}, "initial-state_part_in_r²SCAN_eV": 1.42, "final-state_part_in_r²SCAN_eV": -2.03}], "in_r²SCAN": {"bader_charge_without_and_with_the_hole_e": [-1.25, -0.72], "species'_gain_of_bader_electrons_with_the_hole": 0.21, "correction_for_the_hole's_images_already_included_eV": 2.81}}, {"line": "C 1s", "atom": "C2", "which_is": "C in CHO2, bonded to H and 2 O", "atoms_like_it_with_itself": 1, "bond_lengths_ang": {"H": [1.1], "O": [1.25, 1.26]}, "height_over_the_clean_face's_outermost_heavy_atom_ang": 0.7, "doubt": "Its energy was slow to settle, probably as electrons drifted into a level that the hole pulls down. So every functional's value may include some or all of that transfer, and a measured line may be split, or lie higher. ", "binding_energy_eV": {"r²SCAN": 294.69, "HSE06": 295.1, "PBEsol": 294.44}, "shifts": [{"from": "free HCOOH's C bonded to H and 2 O", "eV": {"r²SCAN": -1.04, "HSE06": -0.82, "PBEsol": -1.15}, "initial-state_part_in_r²SCAN_eV": 1.13, "final-state_part_in_r²SCAN_eV": -2.17}], "in_r²SCAN": {"bader_charge_without_and_with_the_hole_e": [1.7, 0.51], "species'_gain_of_bader_electrons_with_the_hole": 0.36, "correction_for_the_hole's_images_already_included_eV": 2.76}}, {"line": "O 1s", "atom": "O3", "which_is": "O in CHO2, bonded to C, and to In of the surface", "atoms_like_it_with_itself": 1, "bond_lengths_ang": {"C": [1.25], "surface In": [2.2]}, "height_over_the_clean_face's_outermost_heavy_atom_ang": 0.4, "binding_energy_eV": {"r²SCAN": 538.22, "HSE06": 538.24, "PBEsol": 538.16}, "shifts": [{"from": "the substrate's own line", "eV": {"r²SCAN": 2.18, "HSE06": 2.2, "PBEsol": 2.07}, "initial-state_part_in_r²SCAN_eV": 0.94, "final-state_part_in_r²SCAN_eV": 1.24}, {"from": "free HCOOH's O bonded to C", "eV": {"r²SCAN": -0.66, "HSE06": -0.63, "PBEsol": -0.81}, "initial-state_part_in_r²SCAN_eV": 1.33, "final-state_part_in_r²SCAN_eV": -1.99}], "in_r²SCAN": {"bader_charge_without_and_with_the_hole_e": [-1.26, -0.72], "species'_gain_of_bader_electrons_with_the_hole": 0.2, "correction_for_the_hole's_images_already_included_eV": 2.83}}, {"line": "Zn 2p3/2", "atom": "Zn4", "which_is": "surface Zn bonded to 3 O, and to O of the species", "atoms_like_it_with_itself": 1, "bond_lengths_ang": {"O": [1.93, 1.97, 2.04], "species O": [2.01]}, "height_over_the_clean_face's_outermost_heavy_atom_ang": -1.6, "binding_energy_eV": {"r²SCAN": 1027.64, "HSE06": 1027.8, "PBEsol": 1027.47}, "shifts": [{"from": "the substrate's own line", "eV": {"r²SCAN": 0.48, "HSE06": 0.5, "PBEsol": 0.48}, "initial-state_part_in_r²SCAN_eV": 0.22, "final-state_part_in_r²SCAN_eV": 0.26}], "in_r²SCAN": {"bader_charge_without_and_with_the_hole_e": [1.33, 1.92], "correction_for_the_hole's_images_already_included_eV": 2.55}}, {"line": "In 3d5/2", "atom": "In5", "which_is": "surface In bonded to 4 O, and to O of the species", "atoms_like_it_with_itself": 1, "bond_lengths_ang": {"O": [1.98, 2.04, 2.14, 2.45], "species O": [2.2]}, "height_over_the_clean_face's_outermost_heavy_atom_ang": -1.1, "binding_energy_eV": {"r²SCAN": 450.84, "HSE06": 450.96, "PBEsol": 450.67}, "shifts": [{"from": "the substrate's own line", "eV": {"r²SCAN": 0.46, "HSE06": 0.46, "PBEsol": 0.48}, "initial-state_part_in_r²SCAN_eV": 0.21, "final-state_part_in_r²SCAN_eV": 0.25}], "in_r²SCAN": {"bader_charge_without_and_with_the_hole_e": [1.92, 2.37], "correction_for_the_hole's_images_already_included_eV": 2.6}}, {"line": "O 1s", "atom": "O6", "which_is": "surface O bonded to H, Ga and In", "atoms_like_it_with_itself": 1, "bond_lengths_ang": {"H": [0.96], "Ga": [1.87], "In": [2.14]}, "height_over_the_clean_face's_outermost_heavy_atom_ang": 0.0, "binding_energy_eV": {"r²SCAN": 538.67, "HSE06": 538.74, "PBEsol": 538.59}, "shifts": [{"from": "the substrate's own line", "eV": {"r²SCAN": 2.64, "HSE06": 2.69, "PBEsol": 2.51}, "initial-state_part_in_r²SCAN_eV": 1.43, "final-state_part_in_r²SCAN_eV": 1.21}], "in_r²SCAN": {"bader_charge_without_and_with_the_hole_e": [-1.24, -0.84], "correction_for_the_hole's_images_already_included_eV": 2.72}}], "agreement_of_the_functionals": {"shifts_whose_sign_they_agree_on": 8, "shifts_whose_sign_they_disagree_on": 0, "their_mean_span": "0.14 eV, or 11% of the shifts' mean size"}, "clean_face's_top_atoms'_binding_energies_in_r²SCAN_eV": ["Zn bonded to 3 O, 3.0 Å deep: 1027.48", "Zn bonded to 3 O, 1.9 Å deep: 1028.13", "O bonded to Ga and In, 0.0 Å deep: 535.19", "In bonded to 4 O, 1.1 Å deep: 450.23", "O bonded to 2 Ga and Zn, 3.1 Å deep: 536.43", "O bonded to Zn and 2 Ga, 0.9 Å deep: 537.14", "O bonded to Ga, Zn and In, 2.0 Å deep: 536.06", "O bonded to Ga, Zn and In, 2.1 Å deep: 536.50", "O bonded to 3 Ga, 2.8 Å deep: 535.98", "O bonded to 3 Ga, 1.5 Å deep: 537.15", "O bonded to 2 Ga, 0.4 Å deep: 535.70"], "structure": {"about": "In Å, with z along the outward normal. The atoms with lines are numbered, and the rest of the species and the slab's nearest atoms follow.", "cell_ang": [[10.829, 0.0, 0.0], [0.318, 10.751, 0.0], [0.0, 0.0, 23.0]], "atoms": ["O1 0.00 0.00 0.00", "C2 0.97 0.48 0.64", "O3 1.69 1.47 0.36", "Zn4 -1.07 0.44 -1.64", "In5 2.36 2.95 -1.13", "O6 0.98 4.20 -0.08", "H 1.23 -0.05 1.57", "H 0.29 3.67 0.34", "Ga 0.41 5.29 -1.48", "O -0.81 2.32 -1.96", "O -2.94 0.16 -2.21", "O 4.25 3.52 -0.97", "O 1.92 1.65 -2.63", "O 0.07 -0.97 -2.59", "O 1.69 4.75 -2.64", "Zn 1.33 8.35 -1.53", "O -1.47 5.18 -1.58", "O 0.17 7.04 -0.97", "Ga -3.47 -1.56 -1.90", "Ga 5.14 3.46 -2.51", "In 0.29 2.28 -3.86", "Zn 2.04 -0.20 -2.49", "Ga -0.48 -1.28 -4.33", "O -0.39 0.51 -4.88", "Ga -2.08 3.61 -2.38"]}, "run_times": ["the ground state of a slab in VASP, in PBEsol and then r²SCAN and then HSE06, with its answer to a field (98 atoms): 1,124 s on 16 vCPUs (Intel Xeon).", "a core hole of a slab in VASP, in PBEsol and then r²SCAN and then HSE06, 6 runs (98 atoms): 663 to 1,498 s each on 16 vCPUs (AMD EPYC, Intel Xeon)."]}